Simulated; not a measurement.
{"formula": "MnPtCu2", "space_group": "I-4m2", "property": "magnetic ground state among collinear orders", "method": {"name": "r²SCAN", "program": "dft", "known_error": "On metals of V to Ni other than oxides and halides in our tests, it told rightly whether a magnet has a net moment or is an antiferromagnet in 82 of 96, made strong magnets' net moments 14% too large on average, and gave moments to 13 of 22 that have no magnetic order. Its competing phases and elements may have used any of our builds. Put on one zero, their energies agreed within 0.13 meV per atom in nine of ten, but about one magnetic run in fifty ended in another state."}, "notes": ["The moments are spins alone, and a site's is that within a sphere whose radius is about 0.4 of its atom's shortest bond.", "A label such as Cu1 counts that element's sites, in the structure's order.", "The values with spin–orbit coupling rest on a further run, with no atom moved and the spins started along c. All the others leave it out.", "Plain r²SCAN's moments in the antiferromagnetic metals that we tested were about right where the measured ones are large, but 1 to 2 μB too high where those are about 2 μB or less. Plain r²SCAN also gives moments, small or large, to many metals that have no magnetic order."], "caution": "Some of these results are doubtful; see the notes after them.", "values": {"magnetic_order": "antiferromagnetic", "kind_of_order_is_decided_in_this_method": true, "net_moment_μB_per_formula_unit": 0.0, "site_moments_μB": {"Mn": [3.94, -3.94], "Cu1": [0.09, -0.09]}, "with_spin_orbit": {"sizes_of_spin_moments_μB": {"Mn": 3.92}}, "without_it_on_the_same_k_points": {"sizes_of_spin_moments_μB": {"Mn": 3.94}}, "list_of_orders": [{"order": "the ground state's order (spins opposed in none of the Mn–Mn pairs at 3.76 Å, all at 4.59 Å and none at 7.49 Å)", "energy_meV_per_magnetic_atom": -99}, {"order": "spins opposed in half of the Mn–Mn pairs at 3.76 Å, 3/4 at 4.59 Å and none at 7.49 Å", "energy_meV_per_magnetic_atom": -11.9}, {"order": "spins opposed in half of the Mn–Mn pairs at 3.76 Å, half at 4.59 Å and all at 7.49 Å", "energy_meV_per_magnetic_atom": -3.8}, {"order": "parallel spins", "energy_meV_per_magnetic_atom": 0}, {"order": "spins opposed in all of the Mn–Mn pairs at 3.76 Å, half at 4.59 Å and none at 7.49 Å", "energy_meV_per_magnetic_atom": 47}]}, "structure": {"cell": {"a": 3.781, "c": 7.374}, "sites": [["Mn", "2a", 0, 0, 0], ["Pt", "2c", 0, 0.5, 0.25], ["Cu", "2b", 0, 0, 0.5], ["Cu", "2d", 0, 0.5, 0.75]], "relaxed_in": "r²SCAN", "starting_structure": "a calculated one from the Alexandria database"}, "ground_state": {"method": "r²SCAN", "program": "dft", "energy_above_hull_meV_per_atom": 44}, "notes_on_the_results": {"notes": ["By their coarse meshes of k-points, the list's energies can be several meV off.", "Spins are parallel out to 3.78 Å, and opposed in all of the Mn–Mn pairs at 4.55 Å and in none at 5.35 Å. The spins form alternating (001) layers, 3.7 Å apart.", "This is the lowest state found from six collinear starts. The list's distances and energies, per Mn, are from rougher runs with fewer k-points, on the structure relaxed from parallel spins. With the two compared states relaxed and with the full k-points, this state lies 100 meV per Mn below parallel spins. The list leaves out further states, from +69 up."]}}